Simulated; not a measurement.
{"formula": "TiAg3Zn12", "space_group": "P4/mmm", "property": "vacancy", "of": {"defect": "Ti vacancy", "charge": 0}, "method": {"name": "r²SCAN supercell, relaxed in a fixed cell", "program": "dft", "known_error": "In 25 pure metals the vacancy's energy was 0.3 eV from the measured one on average and up to 1.1 eV off; no alloy or metallic compound was checked, and of magnetic compounds only two oxides, whose O vacancies were 0.3 and 0.9 eV too high."}, "notes": ["It is in a supercell of 80 atoms that repeats every 9.0 Å.", "In the compound the chemical potential of Ti is at most its element's, and wherever it is lower, the vacancy costs less by as much."], "caution": "Some of these results are doubtful; see the notes after them.", "structure": {"cell": {"a": 4.029, "c": 14.582}, "sites": [["Ti", "1a", 0, 0, 0], ["Ag", "1b", 0, 0, 0.5], ["Ag", "2g", 0, 0, 0.2464], ["Zn", "1c", 0.5, 0.5, 0], ["Zn", "1d", 0.5, 0.5, 0.5], ["Zn", "2h", 0.5, 0.5, 0.2548], ["Zn", "4i", 0, 0.5, 0.1239], ["Zn", "4i", 0, 0.5, 0.3749]], "relaxed_in": "r²SCAN", "starting_structure": "a calculated one from the Alexandria database"}, "values": {"formation_energy_with_its_atom_put_in_its_element_eV": 1.38, "the_same_with_no_atom_moved_eV": 1.56, "element_as": "ω-Ti (space group P6/mmm, lower in r²SCAN than its usual form)", "change_of_net_moment_muB": 0.0}, "ground_state": {"method": "r²SCAN", "program": "dft", "energy_above_hull_meV_per_atom": 32, "magnetic_order": "none"}, "notes_on_the_results": {"notes": ["The energy with no atom moved is rough, since it adds the gain by relaxing as found on the relaxation's coarser k-points.", "Relaxing moves the nearest atoms: 12 Zn by between 0.12 Å inwards and 0.02 Å outwards.", "The final run's finer k-points lowered the vacancy's energy by 0.08 eV, which is included. A learned potential (PET-OMat) gave DFT its first guess, and found no other low minimum by pushing the atoms around this vacancy."]}, "run_times": {"this_property": ["The learned potential PET-OMat, relaxations of a supercell with a vacancy (79 atoms, 1 defect position): 41 s on 16 vCPUs (AMD EPYC).", "r²SCAN relaxation in a fixed cell, 2 runs (18 k-points, 4 steps): 36 s (80 atoms) and 79 s (79 atoms) on 16 vCPUs.", "r²SCAN single point, 5 runs: from 50 s (79 atoms, 18 k-points) to 6.2 min (79 atoms, 140 k-points) on 16 vCPUs, summing to 13 min.", "r²SCAN single point (16 atoms, 90 k-points): 22 s on 4 vCPUs (AMD EPYC).", "Together these used 4.1 vCPU-hours.", "Its runs, timed or not, include those on the perfect crystal, but not any shared ones behind its element's energy."]}}